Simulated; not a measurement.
{"formula": "Sr3Al4Sn2", "space_group": "P-62m", "property": "electric field gradients and quadrupole couplings", "method": {"name": "r²SCAN", "program": "dft", "known_error": "In our tests on 74 crystals, 83 quadrupole couplings of various elements lay typically 10% from the measured ones, and within 25% four times in five, though small ones can be far off."}, "notes": ["Spin–orbit coupling is left out, which can move the gradients at and beside Sn. In our tests it moved some heavy elements' by next to nothing, and Bi's in Bi₂Se₃ by over half."], "caution": "Some of these results are doubtful; see the notes after them.", "structure": {"cell": {"a": 7.551, "c": 4.846}, "sites": [["Sr", "3f", 0.4185, 0, 0], ["Al", "1a", 0, 0, 0], ["Al", "3g", 0.7788, 0, 0.5], ["Sn", "2d", "1/3", "2/3", 0.5]], "relaxed_in": "r²SCAN", "starting_structure": "a calculated one from the Alexandria database"}, "values": {"sites": null}, "ground_state": {"method": "r²SCAN", "program": "dft", "energy_above_hull_meV_per_atom": 104, "magnetic_order": "none"}, "notes_on_the_results": {"notes": ["The gradients are for atoms at rest. Vzz is the tensor's principal value of largest size, in 10²¹ V/m², and η its asymmetry. C_Q is the size of eQVzz/h, for ²⁷Al, which has spin 5/2 and Q = +146.6 mb (Stone, IAEA, INDC(NDS)-0833, 2021). A site's number counts its element's sites in the structure's order. None is given as a value, since a gradient at Al didn't settle.", "At Al1, Vzz = +1.13 along c and η = 0, so ²⁷Al has C_Q = 4.02 MHz and its highest NQR line at 1.21 MHz. A coarser mesh of k-points changes it by 13%.", "The gradient at Al2 didn't settle, since its Vzz of about −0.11 changes by 0.06 on a coarser mesh of k-points.", "By Löwdin's projections, Al1's p orbital along the axis of Vzz holds 0.63 electrons, and the two across it 0.77 each on average. These counts move charge from anions to cations, so they compare only between sites with like neighbours, and to about 0.03 electron. In our tests an imbalance of under 0.2 electron followed the gradient poorly.", "Vzz at other sites: Sr +3.34, Sn −25.6.", "At another element's site that isn't called unsure, a coarser mesh of k-points may change the gradient by up to a quarter, or by 0.04 × 10²¹ V/m² where it is small."]}, "run_times": {"this_property": ["r²SCAN single point with electric field gradients (9 atoms, 2,057 k-points): 10 s on 16 vCPUs (AMD EPYC).", "r²SCAN single point with electric field gradients (9 atoms, 1,053 k-points): 41 s on 4 vCPUs (Intel Xeon).", "r²SCAN single point (9 atoms, 539 k-points): 40 s on 4 vCPUs (Intel Xeon).", "Together these used 8.1 vCPU-minutes."]}}